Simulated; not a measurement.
{"formula": "Li6WN4", "space_group": "P4_2/nmc", "property": "refractive index and optical absorption", "method": {"name": "r²SCAN by independent particles, moved to HSE06's gap, without excitons, local fields, phonons or spin–orbit coupling", "program": "dft", "known_error": "In our tests on 54 crystals with direct gaps over 1.2 eV, it missed the refractive index measured below the gap by 3% on average, while Abbe numbers were about a quarter too high, and absorption near the edge was often only half the measured."}, "notes": ["If p, d or f levels of W form a band edge, spin–orbit coupling mixes them, which can brighten a weak or forbidden transition, though not one that parity forbids, and can shrink the spread between polarisations.", "Coordinates of k are in the reciprocal axes of the conventional cell.", "The remaining notes are on the crystal's structure and ground state.", "The gap in r²SCAN is typically 20 to 30% too narrow, by our tests."], "structure": {"origin_choice": 2, "cell": {"a": 6.645, "c": 4.889}, "sites": [["Li", "4d", 0.25, 0.25, 0.1701], ["Li", "8f", 0.537, 0.463, 0.25], ["W", "2a", 0.75, 0.25, 0.75], ["N", "8g", 0.25, 0.5087, 0.4499]], "relaxed_in": "r²SCAN", "starting_structure": "a calculated one from the Materials Project"}, "values": {"refractive_index_at_long_wavelengths": 2.19, "electronic_permittivity": 4.78, "refractive_index_at_589_nm": 2.26, "refractive_index_at_589_nm_by_polarisation": {"across c": 2.31, "along c": 2.16}, "birefringence_at_long_wavelengths": 0.137, "birefringence_at_589_nm": 0.154, "abbe_number": 22, "onset_of_direct_absorption_at_1_per_μm_eV": 4.61, "onset_above_band_gap_eV": 0.31, "onset_of_direct_absorption_at_10_per_μm_eV": 4.72, "direct_absorption_at_589_nm_per_μm": 0, "efficiency_of_an_ideal_solar_cell_0.5_μm_thick_by_direct_absorption_percent": 0.0}, "ground_state": {"method": "r²SCAN", "program": "dft", "energy_above_hull_meV_per_atom": 0, "magnetic_order": "none"}, "notes_on_the_results": {"notes": ["Every transition is moved up by 0.73 eV, which makes the least direct gap 4.34 eV, as in HSE06. The band gap in HSE06 is 4.30 eV, and without phonons nothing is absorbed between the two.", "The transition across r²SCAN's least direct gap, at a point near k = (0, 0, 0.22), is forbidden or nearly so: its Kane energy 2|p|²/m is under 0.01 eV. The first transition at that point whose mean Kane energy is 1 eV or more lies 0.38 eV higher.", "Some polarisation reaches 1 per μm at 4.60 eV, and at 4.70 eV all of them do, a spread of 0.10 eV. By axis, it is first reached at 4.60 eV across c and 4.70 eV along c.", "Up to 11 eV, the mean ε₂, smoothed, has peaks of 8.3 at 5.9 eV, 7.2 at 7.5 eV and 4.2 at 10.6 eV.", "The onsets share the error of HSE06's gap. In our tests on crystals other than halides to which it gave 4 to 6 eV, HSE06 missed 14 measured band gaps by 0.4 eV on average, nearly always too narrow, and 28 edges of absorption by as much, either way."]}, "run_times": {"this_property": ["HSE06 single point with band energies (22 atoms, 36 k-points, bands at 6 k-points): 16 s on 16 vCPUs (AMD EPYC).", "r²SCAN single point with independent-particle optics, 2 runs (22 atoms, 72 k-points): 15 s (1 k-point for the optics, 44 empty bands) and 4.4 min (64 empty bands) on 4 vCPUs (AMD EPYC).", "Together these used 23 vCPU-minutes."]}}